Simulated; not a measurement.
{"formula": "Na(H3PO4)(HSO4)", "space_group": "P2_1", "property": "Bader charges", "method": {"name": "r²SCAN+rVV10, with Bader's analysis of the density", "program": "our DFT code", "known_error": "In our tests on over 100 crystals, our DFT code's and VASP's mean charges of an element differed by 0.01 e in the median, and by about 0.3 e at most, in perchlorates, where our DFT code's match a calculation with all the electrons."}, "notes": ["Sites are numbered by element in the order of the structure's list, and are given only where an element's atoms differ by 0.05 e or more.", "A Bader charge is not an oxidation state: in a salt it's usually smaller, and in an alloy it also counts how the atoms share the space.", "Our own script averages the atoms' charges, and gives any maximum of the density on a bond between two like atoms of a non-metal or metalloid to those atoms.", "The remaining notes are on the crystal's structure and ground state.", "The gap in r²SCAN+rVV10 is typically 20 to 30% too narrow, by our tests."], "structure": {"cell": {"a": 5.416, "b": 6.71, "c": 8.483, "beta": 96.43}, "sites": [["Na", "2a", 0.0133, 0, 0.4461], ["H", "2a", 0.0884, 0.6398, 0.927], ["H", "2a", 0.1552, 0.5504, 0.2476], ["H", "2a", 0.4325, 0.0427, 0.868], ["H", "2a", 0.4556, 0.516, 0.7761], ["P", "2a", 0.1235, 0.251, 0.8803], ["S", "2a", 0.4588, 0.2676, 0.3613], ["O", "2a", 0.0105, 0.6374, 0.2664], ["O", "2a", 0.0466, 0.7643, 0.9853], ["O", "2a", 0.1799, 0.4596, 0.8286], ["O", "2a", 0.2862, 0.2766, 0.4802], ["O", "2a", 0.2798, 0.7684, 0.5791], ["O", "2a", 0.3622, 0.1361, 0.9429], ["O", "2a", 0.3999, 0.0609, 0.2801], ["O", "2a", 0.3999, 0.4234, 0.2396]], "relaxed_in": "r²SCAN+rVV10", "starting_structure": "a calculated one from the Materials Project"}, "values": {"mean_charges_e": {"Na": 0.91, "H": 0.68, "P": 3.89, "S": 4.07, "O": -1.45}, "charges_of_unlike_sites_e": {"O1": -1.48, "O2": -1.48, "O3": -1.53, "O4": -1.44, "O5": -1.43, "O6": -1.47, "O7": -1.33, "O8": -1.41}, "mean_basin_volumes_Å3": {"Na": 8.2, "H": 1.3, "P": 2.8, "S": 3.6, "O": 16.6}}, "ground_state": {"method": "r²SCAN+rVV10", "program": "our DFT code", "energy_above_hull_meV_per_atom": 0, "magnetic_order": "none"}, "run_times": {"this_property": ["Our DFT code, r²SCAN+rVV10 single point with Bader charges (30 atoms, 126 k-points): 25 s on 16 vCPUs (AMD EPYC)."]}}